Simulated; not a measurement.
{"formula": "BeSnAs2", "space_group": "I-42d", "property": "point defect", "of": {"defect": "Be on Sn's site"}, "method": {"name": "r²SCAN supercell at one k-point, searched from several starting structures in PBEsol, corrected for its size, and set against HSE06's band edges", "program": "VASP 6.6.1, with our DFT code for the band edges and the permittivity, and pydefect 0.10.1 for the correction", "known_error": "This sort of defect wasn't checked systematically, but donors' levels deeper than 0.1 eV were 0.4 eV from measured ones on average, and anion vacancies' 0.6 eV; formation energies were 0.5 eV off for Schottky and Frenkel pairs, nearly all in halides, and a like calculation of neutral oxygen vacancies was 0.8 eV off."}, "notes": ["Charges from 0 to −2 were calculated, in a supercell of 48 atoms whose images lie 10.5 Å apart. There, at one mean-value k-point, away from Γ, VASP relaxed six defect structures with PBEsol, and then, with r²SCAN, the best at each charge that the defect held. A relaxation stops, often at its first step in the second functional, once it is predicted to gain under 4 meV more in the first or 8 meV in the second, and that gain is counted. One that runs out of steps may have up to 50 meV left. The size correction (after Kumagai and Oba) uses a static permittivity of 13.2 to 13.3 by axis.", "Only the nearest neighbours are listed, so longer bonds may be left out.", "The remaining notes are on the crystal's structure and ground state.", "With spin–orbit coupling a gap in r²SCAN is usually too narrow, so it needn't be nearer the real one than the gap without."], "values": {"host_band_gap_eV": 1.33, "stable_charges": [0, -1, -2], "further_charges_may_be_stable": true, "transition_levels": [{"charges": "0/-1", "above_valence_band_eV": 0.03, "below_conduction_band_eV": 1.31, "kind": "shallow acceptor"}, {"charges": "-1/-2", "above_valence_band_eV": 0.12, "below_conduction_band_eV": 1.21, "kind": "shallow acceptor"}], "formation_energy_with_fermi_level_at_valence_band_top_eV": {"0": 1.51, "-1": 1.54, "-2": 1.66}, "formation_energy_with_fermi_level_in_mid_gap_eV": 0.33, "growth_for_these_energies": {"favours_the_defect": "most", "chemical_potentials_from_elements_at_0_K_eV": {"Be": -0.1, "Sn": -0.29}, "in_equilibrium_with": ["solid BeAs₂ (structure by analogy)", "solid Be₃As₂ from our own calculations"]}, "opposite_growth": {"chemical_potentials_from_elements_at_0_K_eV": {"Be": -0.7, "Sn": 0.0}, "in_equilibrium_with": ["solid SnAs (structure by analogy)"], "adds_to_formation_energy_eV": 0.89}}, "structure": {"cell": {"a": 5.613, "c": 11.295}, "sites": [["Be", "4a", 0, 0, 0], ["Sn", "4b", 0, 0, 0.5], ["As", "8d", 0.1974, 0.25, 0.125]], "relaxed_in": "r²SCAN", "starting_structure": "a calculated one from the Materials Project"}, "ground_state": {"method": "r²SCAN", "program": "our DFT code", "energy_above_hull_meV_per_atom": 0, "magnetic_order": "none"}, "notes_on_the_results": {"notes": ["Aligned by the mean electrostatic potential, HSE06's valence-band top lies 0.19 eV below r²SCAN's, and its conduction-band bottom 0.16 eV above r²SCAN's, whose gap is 0.98 eV with the supercell's settings. These values leave out spin–orbit coupling, which narrows the ground state's gap by 0.11 eV. Unless it is said below, a deep level stays put while those edges move, so its depth changes by that edge's shift.", "The level (0/−1) is shallow: no deeper state of its hole was found by a search that began in PBEsol, and a hydrogen-like model with a calculated band mass of 0.38 free-electron masses binds it by roughly 0.029 eV. The level (−1/−2) is shallow: no deeper state of its hole was found by a search that began in PBEsol, and a hydrogen-like model with a calculated band mass of 0.38 free-electron masses binds it by roughly 0.12 eV.", "At a charge of −2, it has 4 As at 2.33 Å, where Sn had 4 As at 2.62 Å.", "No run was made at a positive charge, since the search stops where PBEsol shows no level of the defect's own for more holes, so such a state isn't ruled out.", "With the Fermi level less than 0.50 eV below the conduction-band bottom its energy is below zero, so it would form until it had pushed the Fermi level back.", "The remaining notes are on the crystal's structure and ground state.", "At its size, the gap in r²SCAN is typically 20 to 40% too narrow, by our tests, and can be under half the real one."]}, "run_times": {"this_property": ["Our DFT code, r²SCAN single point (8 atoms, 75 k-points): 9 s on 4 vCPUs (Intel Xeon Platinum 8375C).", "Our DFT code, HSE06 single point with band energies, 2 runs (8 atoms, 75 k-points, bands at 1 k-point): 29 s each on 16 vCPUs.", "Our DFT code, r²SCAN single point with band energies (8 atoms, 5×5×5 k-mesh, bands at 4 k-points): 6 s on 4 vCPUs (AMD EPYC).", "Our DFT code, r²SCAN DFPT Γ-point phonons, permittivity and Born charges with their ground state (8 atoms, 147 k-points, 8×8×8 k-mesh for the density and further k-points of its own for the field's response): 5.8 min on 4 vCPUs (Intel Xeon Platinum 8375C).", "pydefect, finite-size charge corrections, 5 runs: 2 s each on 4 vCPUs (AMD EPYC), summing to 10 s.", "Its runs, timed or not, include those on the perfect crystal, and any on an element, but not those behind its hull of competing phases."]}}